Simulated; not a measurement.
{"material": "amorphous Hf₅₂La₃₇Al₁₁ oxide", "nominal_atomic_percent": {"Al": 3.99, "Hf": 18.84, "La": 13.41, "O": 63.77}, "how_its_cells_were_made": "The learned potential PET-MAD-S 1.6 cooled 6 melts of about 101 atoms (starting temperature 4200 to 4500 K) at 93 to 98 K/ps, with its pressure corrected to DFT's, to 45% of their starting temperature, and then to 300 K in a few ps. VASP, in r²SCAN+rVV10 without spin, then relaxed each glass's atoms and volume at 0 K. Springs kept the hot anions from pairing. So fast a quench leaves more disorder than a real glass has, and the composition may really crystallise or unmix.", "cell": "Number 3 of 6. One cell's values scatter about the glass's.", "atoms_in_the_cell": {"Al": 4, "Hf": 19, "La": 12, "O": 62}, "structure": {"method": "A learned potential's quench, last relaxed in r²SCAN+rVV10 by our DFT code.", "cubic_cell_side_angstrom": 10.92, "positions_angstrom": {"Al": [[10.21, 10.54, 5.69], [9.45, 2.92, 3.46], [9.38, 4.85, 5.69], [7.4, 1.97, 1.86]], "Hf": [[2.23, 10.09, 4.86], [1.48, 6.41, 5.13], [4.73, 10.85, 6.79], [0.9, 5.18, 2.24], [4.35, 9.05, 9.51], [2.2, 9.86, 0.77], [1.7, 2.55, 0.55], [6.53, 7.37, 0.91], [6.24, 10.59, 0.84], [6.51, 6.24, 4.81], [9.2, 6.89, 3.27], [1.46, 7.79, 8.68], [0.93, 2.55, 5.16], [8.9, 4.5, 0.86], [4.23, 7.46, 6.51], [3.62, 6.08, 10.54], [9.13, 1.66, 10.03], [9.54, 7.5, 6.97], [4.02, 1.16, 3.35]], "La": [[7.63, 2.18, 6.03], [7.11, 9.73, 4.2], [4.91, 4.05, 2.26], [4.18, 3.86, 6.27], [3.86, 7.72, 2.9], [7.01, 5.5, 8.69], [9.6, 8.3, 0.03], [10.15, 10.87, 2.36], [1.74, 1.04, 8.23], [5.24, 2.34, 9.46], [0.19, 4.41, 8.84], [7.66, 10.03, 8.39]], "O": [[8.92, 8.64, 2.51], [7.73, 0.12, 2.14], [3.45, 7.42, 8.48], [8.88, 3.89, 9.85], [7.17, 9.1, 10.76], [10.23, 6.38, 1.5], [10.31, 6.22, 5.02], [0.82, 7.47, 6.82], [3.99, 1.68, 7.39], [7.69, 4.73, 5.37], [7.05, 3.73, 1.29], [1.55, 6.86, 3.14], [2.82, 10.07, 2.78], [2.77, 10.13, 6.8], [9.48, 5.35, 7.36], [5.19, 8.93, 7.53], [9.85, 3.22, 5.31], [7.07, 1.28, 10.76], [3.09, 7.98, 0.37], [5.31, 10.84, 8.91], [0.47, 9.09, 1.19], [1.2, 0.68, 0.78], [7.96, 6.23, 0.06], [10.44, 7.47, 8.99], [9.44, 10.63, 10.25], [0.33, 0.89, 6.3], [5.56, 1.4, 2.02], [2.81, 8.07, 5.05], [2.65, 4.95, 1.17], [9.67, 4.57, 2.92], [2.17, 9.62, 9.47], [1.51, 3.28, 6.97], [5.61, 6.03, 6.71], [0.16, 2.18, 9.6], [2.37, 1.24, 4.63], [4.82, 2.62, 4.39], [9.15, 2.28, 1.26], [5.4, 7.39, 10.09], [6.68, 0.07, 6.32], [1.73, 6.0, 9.61], [5.45, 7.98, 4.88], [7.8, 2.43, 3.57], [4.89, 4.71, 9.83], [7.92, 7.62, 8.06], [1.4, 4.45, 4.2], [4.27, 10.34, 0.27], [0.02, 1.99, 3.34], [2.93, 5.82, 6.33], [4.81, 5.47, 4.08], [6.19, 3.4, 7.59], [8.22, 7.58, 5.11], [9.62, 9.5, 6.96], [4.51, 10.6, 4.72], [4.94, 6.25, 1.36], [3.0, 2.41, 2.08], [7.32, 6.4, 2.82], [0.22, 4.03, 0.64], [0.33, 9.7, 4.52], [8.41, 1.4, 8.2], [2.87, 2.45, 9.94], [8.94, 0.18, 4.69], [5.86, 8.91, 2.13]]}}, "density": {"method": "The volume that VASP's r²SCAN+rVV10 gave after the learned potential's quench.", "known_error": "It was 4% from the measured density (root mean square) in 45 oxide glasses and dense films.", "g_per_cm3": 7.85}, "thermal_conductivity": {"method": "Calculated by the harmonic theory of Allen and Feldman, in r²SCAN+rVV10 without spin, by our plane-wave PAW DFT code. That relaxed the cell's atoms again at its volume, to 0.003 eV/Å, and found its force constants by perturbation theory, at 500 eV and Γ. They were interpolated to 4×4×4 wavevectors, with the long-ranged forces of the Born charges. A mode's diffusivity sums its couplings to the others by the heat flux, and we gave that sum's delta function a Gaussian's standard deviation of 1.1 meV, which is four spacings of the lower half of the modes. The modes have Bose–Einstein statistics, and the structure is frozen at every temperature. Anharmonicity, the long free paths of sound waves, any electrons' heat and a film's interfaces are left out.", "known_error": "It usually reads low, and it failed its check on films. For about 55 bulk oxide glasses at room temperature, it gave a median 0.8 of the measured value, and 0.65 to 1.1 for eight in ten. About a quarter of those were measured as diffusivities, which we multiplied by our own heat capacities. For 19 oxide and nitride films the median was 0.8 too, but that range was 0.5 to 1.6, and it predicted the changes between one laboratory's films no better than assuming none. In–Zn and In–Ga–Zn oxides read 0.45 to 0.75, and no oxide of Hf or Zr could be checked. Other temperatures are nearly unchecked, and the cold values can be much lower still, as Si₃N₄'s was at 100 K.", "at_300_k_w_per_m_k": 0.795, "along_x_y_and_z_at_300_k_w_per_m_k": [0.805, 0.794, 0.786], "by_temperature_w_per_m_k": {"100 K": 0.422, "150 K": 0.567, "200 K": 0.671, "250 K": 0.744, "300 K": 0.795, "400 K": 0.857, "500 K": 0.892, "600 K": 0.912}}, "dielectric_response": {"method": "Perturbation theory in r²SCAN+rVV10 by our DFT code, on a shifted 2×2×2 mesh, with the ions' part from the harmonic modes at Γ. One soft mode can dominate that part in a cell.", "known_error": "These weren't themselves checked against measurements. In 356 oxide cells both constants were a median 2% above those of a method in VASP, whose static constant erred by about 25% against measured oxides. That one was 1.6 to 1.8 times too high for five of nine films with much La or Zr, and only 0.4 to 0.6 of the four highest measured constants, those of Nb₂O₅, SrTa₂O₆, LaLuO₃ and a bismuth borate.", "electronic_dielectric_constant": 4.23, "static_dielectric_constant": 24.6, "mean_born_charges_e": {"Al": 2.84, "Hf": 4.86, "La": 4.25, "O": -2.49}}, "run_times": ["r²SCAN+rVV10 relaxation, perturbation theory with a field and Allen–Feldman sums in our DFT code (97 atoms): 533 s on 16 vCPUs (AMD EPYC)."]}